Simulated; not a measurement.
{"formula": "IrGaAl", "space_group": "Pnma", "property": "Mössbauer parameters", "of": {"nucleus": "193Ir"}, "method": {"name": "r²SCAN", "program": "dft", "known_error": "These runs use's own PAW data, which differ from the ground state's."}, "notes": ["Spin–orbit coupling is left out, which can move the gradients at and beside Ir. In our tests it moved some heavy elements' by next to nothing, and Bi's in Bi₂Se₃ by over half."], "structure": {"cell": {"a": 5.679, "b": 3.805, "c": 8.229}, "sites": [["Ir", "4c", 0.2469, 0.25, 0.1702], ["Ga", "4c", 0.3486, 0.25, 0.4683], ["Al", "4c", 0.4439, 0.25, 0.8552]], "relaxed_in": "r²SCAN", "starting_structure": "a calculated one from the Alexandria database"}, "values": {"sites": {"Ir": {"isomer_shift_mm_per_s": -0.16, "quadrupole_splitting_mm_per_s": -3.18, "Vzz_1e21_V_per_m2": -20.6, "asymmetry": 0.05, "Vzz_axis": "along c"}}}, "ground_state": {"method": "r²SCAN", "program": "dft", "energy_above_hull_meV_per_atom": 38, "magnetic_order": "none"}, "notes_on_the_results": {"notes": ["The parameters are for atoms at rest. Velocities are for the γ ray of 73 keV. The splitting has the sign of eQVzz, for the ground level's tabulated quadrupole moment Q of +751 mb (Stone, IAEA, INDC(NDS)-0833, 2021).", "By Löwdin's projections in the DFT code, Ir's d orbitals hold 8.16 electrons, and dxy + dx²−y² − (dxz + dyz)/2 − dz² is +0.06, with z along the axis of Vzz. These counts move charge from anions to cations, so they compare only between sites with like neighbours, and to about 0.03 electron. A positive imbalance makes Vzz more positive, but uneven p orbitals, which aren't counted, often outweigh it.", "The isomer shift is against Ir metal, from the density at the nucleus by a straight line that is fitted to the measured shifts of 7 sites. So few sites make the known error itself unsure, and five of them are complex ions, which we calculated in salts of our own choice."]}, "run_times": {"this_property": ["r²SCAN single point with electric field gradients (12 atoms, 1,080 k-points): 34 s on 4 vCPUs (Intel Xeon).", "r²SCAN single point with electric field gradients on a coarser k-mesh as a check (12 atoms, 540 k-points): 61 s on 4 vCPUs (Intel Xeon).", "r²SCAN single point (12 atoms, 540 k-points): 12 s on 16 vCPUs (AMD EPYC).", "Together these used 9.5 vCPU-minutes."]}}